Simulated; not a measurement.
{"what": "One He atom of 8 eV hits bare W(100), along the normal, as an ion from a plasma would", "aimed_at": "point 23 of an evenly scattered sequence", "series": "Other records change one of the energy, the projectile, the angle, the aim and the surface.", "method": "Born–Oppenheimer dynamics on r²SCAN forces from plane-wave PAW DFT in VASP, at a cutoff of 400 eV, with the PAW files W_sv_GW and He_GW, one k-point off Γ, Gaussian smearing of 0.2 eV and no dipole correction. Our script moved the atoms by velocity Verlet, with a varying time step. The slab was relaxed in r²SCAN, to forces of 0.04 eV/Å, and starts at rest, with no thermal or zero-point motion. The He arrives as a neutral atom with 8 eV far from the surface, and stands for an ion that has been neutralised on its way in. The atoms at the slab's back are on weak springs, with friction and a mass of at least 16 daltons, so that they take up the shock as a deep solid would. Atoms over 3.6 Å to the side of the first contact have a weaker friction, which takes up what would have spread sideways, unless the projectile has touched them or they're off their sites. Spin-polarised states are tried as atoms come loose, but only for H and for those with two or more unpaired electrons when free, and not always for fast ones, which can be taken out from 1 Å beyond a bond's length. If a trial's state is lower, and the atom or group that gains the moment is loose, that gets the difference back as motion, having been pulled back by too high a state. Otherwise the difference is lost. Whatever comes clear of the slab is taken out of the cell, and its energy is corrected for the rest of its way by calculating it and the slab apart. The run ends 60 fs after the last atom had 1 eV or was on its way out, or at a limit of time or steps. It goes on for up to 510 fs after the hardest collision while a halogen, or a projectile heavier than He, is driven in and most of the energy is potential, since it may then rebound. If a bond has changed, an atom other than H is over 2 Å from its place, or the slab has gained or lost an atom, it's then relaxed with its back held, which is a sudden quench.", "surface": "The slab was cut from the bulk crystal, with 7 atomic layers. The lowest 2 are held at the bulk's places. The cell is narrower than the usual one, in which the electrons converged too slowly. That should matter little, since He of this energy hardly moves W. For this impact it was thickened by 1.6 Å of its crystal. The cell is W₆₄, over 80 Å², and 11.1 Å thick. Here only 8 atoms count as its back, and the rest are free. In r²SCAN its top layer relaxed into the c(2×2) zigzag, with its atoms 0.28 Å to either side of their ideal places.", "known_errors": "This is one trajectory, and no yield or mean. The first collision changes smoothly with the aim and the energy, but what leaves and what damage stays can change wholly with a shift of a few tenths of an Å, as a real surface's vibrations would bring. The surface is undamaged, where one under a plasma is soon disordered. The electrons stay in their ground state, so an ion's neutralisation energy and any heating of the electrons are left out. Along the part of its path that lies no more than 1 Å outside the slab, Lindhard and Scharff's formula puts the projectile's loss to them at 0.5 eV (7% of its energy), which is only a rough guide for so slow an atom. The usual cells' sizes and frictions were tested with the learned potential NEP89 and a ZBL repulsion, on 780 impacts of Ar at 25 to 75 eV on 13 surfaces, against cells of about 800 to 1,500 atoms, which for the amorphous ones were wider but no deeper. The projectile's fate was the same in 97%, and the energy that it kept differed by a mean 0.4% of the impact's. Where either cell lost an atom off its top, both lost as many in about 70%. The counts of broken bonds differed by 28% of their mean. In r²SCAN this method passed our check against measured scattering and trapping of noble gases on Pt and W, which doesn't test damage or sputtering. For Xe of 4 to 14 eV on Pt(111), the 89 of 96 trajectories that left at the measured angles lost a mean 47% of their energy, against 53% measured at 800 K (Rettner, Barker and Bethune, Phys. Rev. Lett. 67, 2183 (1991), read off a later replot). Their mean error was 11% of the loss, and 34% of its larger changes, of which 94% had the right sign. That met the mark that we had set beforehand. Of He atoms of 8, 15 and 25 eV on W(100), in a narrower cell of 64 atoms with the c(2×2) reconstruction, 0 of 32, 4 of 32, 9 of 32 weren't reflected, which a thin slab and a short run overstate, against 1%, 6%, 20% measured (van Gorkum and Kornelsen, Radiat. Eff. 52, 25 (1980)). That met the mark that we had set beforehand.", "depths": "Depths count down from the host's top, which is the highest atom of its own elements in the slab at rest, outside any loose molecule, and are negative above that. Bonds are judged by distance.", "first_atoms_near_the_line_of_flight_in_r²SCAN": [{"atom": "W", "depth_Å": 0.0, "off_the_line_by_Å": 1.86, "bonded_to": "9 W", "its_shortest_bond_Å": 2.49, "Bader_charge_e": -0.11}, {"atom": "W", "depth_Å": 0.0, "off_the_line_by_Å": 1.99, "bonded_to": "9 W", "its_shortest_bond_Å": 2.49, "Bader_charge_e": -0.11}, {"atom": "W", "depth_Å": 1.5, "off_the_line_by_Å": 0.86, "bonded_to": "13 W", "its_shortest_bond_Å": 2.49, "Bader_charge_e": 0.07}, {"atom": "W", "depth_Å": 3.1, "off_the_line_by_Å": 1.74, "bonded_to": "14 W", "its_shortest_bond_Å": 2.71, "Bader_charge_e": 0.02}], "outcome_in_r²SCAN": "The He is reflected, and keeps 6.81 eV (85.2% of its energy). Nothing else leaves within 127 fs. No bond is left broken or new.", "the_trajectory_in_r²SCAN": {"fs": 127, "steps": 86, "the_projectile's_greatest_depth_Å": 0.66, "its_closest_approaches_Å": {"W": 1.46}, "what_came_clear": [{"what": "He", "through": "the top", "clear_after_fs": 62, "kinetic_energy_far_away_eV": 6.81, "degrees_from_the_normal": 10, "turned_by_degrees": 170, "cost_of_the_rest_of_its_way_when_taken_out_eV": -0.01}], "greatest_kinetic_energy_of_one_of_the_slab's_atoms_eV": {"W": {"in_the_trajectory": 0.31, "from_a_head-on_collision_of_two_free_atoms": 0.67}}, "where_the_energy_is_at_the_end_eV": {"the_motion_of_all_that_left": 6.81, "the_motion_of_all_that_stayed": 0.68, "potential_energy": 0.39, "taken_up_by_friction": 0.06, "lost_by_the_total's_error": 0.05}, "some_steps": {"columns": ["fs", "the projectile's depth, Å", "its kinetic energy, eV", "its nearest atom, Å", "the slab's kinetic energy, eV", "the potential energy, eV"], "rows": [[0.7, -2.97, 7.93, "W 3.50", 0.0, 0.07], [4.0, -2.32, 7.78, "W 2.97", 0.0, 0.22], [7.4, -1.67, 7.4, "W 2.50", 0.0, 0.6], [10.9, -1.03, 6.61, "W 2.12", 0.0, 1.38], [14.7, -0.38, 5.05, "W 1.89", 0.01, 2.94], [19.3, 0.24, 2.78, "W 1.59", 0.04, 5.2], [22.8, 0.55, 1.37, "W 1.46", 0.14, 6.52], [26.6, 0.66, 1.93, "W 1.66", 0.3, 5.77], [40.8, -0.1, 3.51, "W 1.78", 0.82, 3.68], [49.3, -1.39, 6.19, "W 2.33", 0.77, 1.05], [53.0, -2.04, 6.58, "W 2.69", 0.68, 0.73], [60.2, -3.32, 6.8, "W 3.67", 0.48, 0.67], [102.7, null, null, null, 0.33, 0.77]]}}, "the_hardest_collision": {"about": "The step with the greatest force on the projectile, before anything had left. Its potential energy counts from the slab at rest and the projectile far away, and is a single point in each method on r²SCAN's structures. ", "fs": 22.8, "depth_Å": 0.55, "nearest_atom": "W", "distance_Å": 1.46, "r²SCAN_force_eV_per_Å": 9.7, "the_projectile's_kinetic_energy_eV": 1.37, "potential_energy_eV": {"r²SCAN": 6.52, "r²SCAN+rVV10": 6.46, "PBEsol": 6.11, "RPBE": 6.95}, "the_methods'_spread": "0.84 eV, which is 10% of the impact's energy"}, "starting_structure": {"about": "36 atoms at and beneath the first contact, relaxed in r²SCAN. All places are in Cartesian Å, with x and y from the aim, and z from the host's top. The line of flight crosses x = y = 0 at z = 2.00.", "cell": [[0.0, 8.942, 0.0], [-8.942, -4.471, 0.0], [0.0, 0.0, 25.1]], "atoms": ["W 1.62 -0.91 0.00", "W -0.64 1.88 0.00", "W -0.64 -2.59 0.00", "W -2.85 -0.91 0.00", "W 1.62 3.56 0.00", "W 3.83 1.89 0.00", "W -2.85 3.56 0.00", "W 3.83 -2.59 0.00", "W -0.63 -0.59 -1.50", "W 1.61 1.57 -1.50", "W -2.86 1.57 -1.50", "W 1.61 -2.90 -1.50", "W 3.84 -0.59 -1.50", "W -0.63 3.88 -1.50", "W -2.86 -2.90 -1.50", "W -5.10 -0.59 -1.50", "W 1.61 -0.64 -3.10", "W -0.62 1.62 -3.10", "W -0.62 -2.85 -3.10", "W -2.86 -0.64 -3.10", "W 1.61 3.83 -3.10", "W 3.85 1.62 -3.10", "W -2.86 3.83 -3.10", "W 3.85 -2.85 -3.10", "W -0.62 -0.62 -4.66", "W 1.62 1.61 -4.66", "W -2.85 1.61 -4.66", "W 1.62 -2.86 -4.66", "W -0.62 3.85 -4.66", "W 3.85 -0.62 -4.66", "W -2.85 -2.86 -4.66", "W -5.09 -0.62 -4.66", "W -0.62 1.61 -6.27", "W 1.62 -0.63 -6.27", "W -2.85 -0.63 -6.27", "W -0.62 -2.86 -6.27"]}, "run_times": ["r²SCAN relaxation in VASP, 3 runs (64 atoms): 2,251 to 3,655 s each on 32 vCPUs (AMD EPYC).", "single points of a free atom or molecule in VASP, in several spin states (r²SCAN) (1 atoms): 33 s on 16 vCPUs (AMD EPYC).", "a leg of a r²SCAN trajectory in VASP (65 atoms): 5,781 s on 32 vCPUs (Intel Xeon).", "single points in VASP (r²SCAN, r²SCAN+rVV10, PBEsol, RPBE), 2 runs (64 to 65 atoms): 1,292 to 1,410 s each on 32 vCPUs (AMD EPYC, Intel Xeon).", "single points of a free atom or molecule in VASP, in several spin states (r²SCAN, r²SCAN+rVV10, PBEsol, RPBE) (1 atoms): 79 s on 16 vCPUs (AMD EPYC).", "r²SCAN single point in VASP, with Bader's charges by critic2 (64 atoms): 726 s on 32 vCPUs (Intel Xeon)."]}